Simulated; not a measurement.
{"property": "adsorption energy", "adsorbate": "pyridine", "adsorbate_name": "pyridine", "adsorbate_formula": "C5H5N", "surface": "bare amorphous HfO₂", "series": ["Adsorption of pyridine on bare HfO₂, changing its form and face", "Adsorption of pyridine on amorphous HfO₂, changing how the surface is ended"], "definition": "The energy of the slab with one adsorbate, less those of the relaxed clean slab and the free adsorbate, so that a negative one means binding. It has no zero-point, thermal or spin–orbit term.", "method": "Plane-wave PAW DFT, with a dipole correction and Gaussian smearing of 0.01 eV, extrapolated to none. r²SCAN+rVV10 relaxed the slabs at a cutoff of 570 eV with the Γ point. rev-vdW-DF2, RPBE-D3, HSE06-D3 and ωB97M-V are self-consistent single points on those structures, at 510 eV (570 for ωB97M-V). D3 is the dftd3 library's, with zero damping for RPBE and Becke–Johnson damping for HSE06. The free adsorbate is in a box, at Γ, relaxed from a conformer that the learned potential OrbMol chose. The DFT code's cutoffs are the middle of a smooth edge, and its single points have its search for lower electronic states. The slab's runs have no spin, and that with the adsorbate was tested for a magnetic state.", "slab": "The slab was cut from a glass that the learned potential PET-MAD-S 1.6 quenched from the melt, and that r²SCAN+rVV10 relaxed to zero stress. Its lower part is held, and carries three split water molecules. That potential placed the water, and annealed the slab, and r²SCAN+rVV10 then chose among several forms. Its cell has 59 O, 28 Hf and 6 H, and one adsorbate on one side, which is 0.84 per nm².", "search": "The learned potential PET-MAD with D3 and another learned potential proposed poses from 240 starts and 64 further moves. DFT took a few steps in 10 trials, and went on to relax 3. The search was for the whole molecule, and didn't look for its reactions, whose products may lie much lower. Starts were put in contact, so a barrier may lie between the gas and a structure here.", "known_errors": "Against 25 measured energies of small molecules on bare MgO, TiO₂ and ZnO, r²SCAN+rVV10 passed our check. It missed them by 0.12 eV on average (20% of their mean), always binding too strongly, and changes between like cases by 0.08 eV (23%). The other methods' errors in the energies were 9% in rev-vdW-DF2, 17% in RPBE-D3, 24% in HSE06-D3 and 19% in ωB97M-V. None of those faces was a glass, so this case counts as unchecked. In 76 adsorptions of molecules on silicon and, less often, its oxide and nitride, mostly weak ones, the mean differences from our values corrected to CCSD(T) were 8% (0.05 eV) for r²SCAN+rVV10, 10% for rev-vdW-DF2, 12% for ωB97M-V, 15% for RPBE-D3 and 17% for HSE06-D3. In 70 random cases, two searches that were at least as thorough as this one differed by over 0.05 eV in five (by up to 1.2 eV, or about 50%), and in a sixth only one of them found a minimum with the molecule whole. So a lower structure is missed in a few per cent or more. In 25 cases, 1.3 to 2 times the area moved the energy by 0.02 eV on average (1%), and 0.19 at most. In 27 cases on nine crystalline faces, a slab half as thick again moved it by 0.01 eV on average (1%) and 0.08 at most, but on rutile TiO₂(110) the thickness moved it by up to 0.3 eV (12%). ", "notes": ["This is one patch of 1.2 nm² of one glass, whose sites differ from each other and from other patches'."], "adsorption_energy_eV": {"r²SCAN+rVV10": -1.91, "rev-vdW-DF2": -1.71, "RPBE-D3": -1.58, "HSE06-D3": -1.95, "ωB97M-V": -1.96}, "agreement": "The 5 functionals agree on the sign. They span 0.38 eV, or 20% of r²SCAN+rVV10's value.", "log10_of_the_desorption_rate_per_s": {"about": "Only an estimate, which takes the binding energy for the barrier. Its prefactor of 1e16 per second is assumed, and could be off by two or three powers of ten. Each 0.1 eV of error in the energy is about another, and r²SCAN+rVV10 mostly binds too strongly, so the true rate is probably higher, and may lie outside the range. A reaction may come first.", "150 °C": {"r²SCAN+rVV10": -7, "range_over_the_functionals": [-7, -3]}, "300 °C": {"r²SCAN+rVV10": -1, "range_over_the_functionals": [-1, 2]}}, "in_r²SCAN+rVV10": {"geometry": {"about": "A bond here is a distance within 0.4 Å of the sum of two covalent radii, or 0.3 Å with H.", "binding": "Its N is bonded to 1 Hf of the surface.", "bonds_to_the_surface": {"adsorbate N (which had bonds to 2 C) to surface Hf (which had bonds to 5 O)": {"ang": [2.32], "bond_index_ICOBI": [0.43]}}, "height_of_its_lowest_N_over_the_outermost_O_ang": 0.52, "its_most_changed_bonds_free_and_adsorbed_ang": {"C–N": [[1.334, 1.346], [1.334, 1.345]]}, "angles_free_and_adsorbed_deg": {"at its bonded N": [[117.1], [118.4]]}, "largest_move_in_the_slab_but_for_H_ang": {"O": 0.21}, "shortest_distance_to_its_periodic_images_ang": 6.54}, "parts_of_the_energy_eV": {"straining_the_slab": 0.27, "straining_the_adsorbate": 0.03, "joining_the_two_in_those_shapes": -2.21}, "rVV10's_term_within_the_whole_eV": -0.33, "bader_charges_e": {"net_on_the_adsorbate's_atoms": 0.09, "at_its_closest_bonds_before_and_after": {"adsorbate N (which had bonds to 2 C)": [-1.24, -1.37], "surface Hf (which had bonds to 5 O)": [2.67, 2.69]}}, "dipole_of_the_free_adsorbate_debye": 2.27, "shift_of_the_vacuum_level_on_adsorption_eV": -1.26, "structure": {"about": "In Å, from the slab's nearest atom, with z along the outward normal.", "cell_ang": [[11.045, 0.0, 0.0], [-0.301, 10.819, 0.0], [0.0, 0.0, 32.0]], "adsorbate": ["C 0.37 -3.66 3.62", "C 0.01 -2.50 2.95", "C -0.42 -2.59 1.64", "N -0.50 -3.76 0.99", "C -0.16 -4.88 1.65", "C 0.27 -4.88 2.96", "H 0.72 -3.62 4.65", "H 0.08 -1.53 3.42", "H -0.70 -1.69 1.09", "H -0.24 -5.81 1.10", "H 0.54 -5.81 3.43"], "nearest_atoms_of_the_slab": ["O 0.00 0.00 0.00", "Hf -1.05 -3.86 -1.27", "O -2.08 -2.10 -0.79", "O 0.31 -5.40 -1.30", "O 1.38 -7.76 0.46", "O -2.18 -5.73 -0.82", "Hf 2.00 -6.48 -0.92", "Hf -0.76 -0.50 -1.79", "Hf -1.16 -7.36 -1.65", "O -0.01 -2.54 -2.38", "O 3.16 -4.93 -0.31", "O 0.72 -7.77 -2.11"]}}, "orbital_levels_from_the_vacuum_eV": {"about": "A thin slab's edges differ from a thick crystal's, and may be those of either face. An empty level within 1.2 eV of the vacuum is left out.", "r²SCAN+rVV10": {"clean_slab_over_the_whole_zone": {"highest_filled": -7.07, "lowest_empty": -2.8}, "free_adsorbate": {"highest_filled": -6.22, "lowest_empty": -1.66}, "with_the_adsorbate_on_the_mesh": {"highest_filled": -5.82, "lowest_empty": -2.31, "shares_of_those_on_the_adsorbate": [0.0, 0.91]}}, "HSE06": {"clean_slab_over_the_whole_zone": {"highest_filled": -7.76, "lowest_empty": -2.43}, "free_adsorbate": {"highest_filled": -7.09, "lowest_empty": -1.31}, "with_the_adsorbate_on_the_mesh": {"highest_filled": -6.52, "lowest_empty": -1.93, "shares_of_those_on_the_adsorbate": [0.0, 0.91]}}}, "runs_below": "They are those on the slab with its adsorbate, and any that ran out of memory. The references' had like inputs, and are left out with their warnings. The first steps were stopped after six on purpose, which the DFT code can call a failure.", "run_times": ["relaxations with a learned potential, and not DFT (104 atoms): 34 s on one shared H100.", "search for poses with the learned potential PET-MAD-S 1.6.0 and D3 (104 atoms): 878 s on 16 vCPUs (Intel Xeon).", "r²SCAN+rVV10 first steps from several poses in the DFT code, 3 runs (104 atoms): 449 to 969 s each on 8 vCPUs (AMD EPYC, Intel Xeon).", "r²SCAN+rVV10 relaxation, 3 runs (104 atoms): 199 to 268 s each on 8 vCPUs (AMD EPYC).", "r²SCAN+rVV10 single point (104 atoms): 1,314 s on 8 vCPUs (Intel Xeon).", "rev-vdW-DF2 and RPBE single points (104 atoms): 170 s on 8 vCPUs (Intel Xeon).", "HSE06 single point (104 atoms): 717 s on 8 vCPUs (AMD EPYC).", "run in the DFT code that needed more memory: 1,142 s on 8 vCPUs (AMD EPYC).", "ωB97M-V single point (104 atoms): 1,010 s on 16 vCPUs (AMD EPYC)."]}